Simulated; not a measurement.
{"formula": "Ba3As14", "space_group": "P2_1/c", "property": "dielectric response", "method": {"name": "r²SCAN perturbation theory for the field, and r²SCAN+rVV10 finite displacements for the vibrations, at 0 K", "program": "dft", "known_error": "In our tests against measurements, in r²SCAN, electronic permittivities of main-group and closed-shell compounds were typically 4% too high (65 crystals), and static ones under 20 were 4% off (85, mostly measured at room temperature)."}, "notes": ["In our tests on crystals that have gaps under 1.5 eV and no Pb or Bi, the electronic permittivity was up to 40% off.", "The indices and the reflectance, at normal incidence, hold well below the gap and above the vibrations, and the polarisability is by Clausius and Mossotti's relation. A single permittivity is a mean over directions, and the single index and the reflectance follow from the mean electronic permittivity. The principal indices are listed lowest first, and the birefringence is their spread.", "Tensors have x along a and y in the plane of a and b, and a Born tensor is that of the atom at its site's listed position, with a row for each direction of the field. An element's sites are numbered in the structure's order.", "The listed frequencies are harmonic, at Γ and transverse, with each degenerate set given once. Stability away from Γ wasn't calculated.", "The remaining notes are on the crystal's structure and ground state.", "The gap in r²SCAN+rVV10 is typically 20 to 30% too narrow, by our tests."], "caution": "Some of these results are doubtful; see the notes after them.", "values": {"static_permittivity": 15.1, "electronic_permittivity": 9.58, "ionic_permittivity": 5.57, "refractive_index": 3.09, "principal_refractive_indices": [2.999, 3.037, 3.242], "birefringence": 0.243, "reflectance_below_the_gap": 0.262, "electronic_polarisability_Å3_per_formula_unit": 83.7, "static_permittivity_tensor": [[15.0, 0, 2.1], [0, 13.6, 0], [2.1, 0, 16.8]], "electronic_permittivity_tensor": [[9.65, 0, 0.6], [0, 8.99, 0], [0.6, 0, 10.1]], "born_charges_e": [{"site": "Ba1", "mean": 3.2, "tensor": [[3.16, -0.27, 0.66], [0.01, 3.55, -0.65], [0.54, -0.35, 2.89]]}, {"site": "Ba2", "mean": 2.89, "tensor": [[2.84, 0.34, -0.33], [0.38, 2.75, -0.11], [-0.37, -0.15, 3.08]]}, {"site": "As1", "mean": -0.14, "tensor": [[0.04, 0.26, -0.13], [0.03, 0.02, -0.14], [-0.09, 0.11, -0.47]]}, {"site": "As2", "mean": -1.4, "tensor": [[-1.15, 0.13, 0.38], [0.09, -1.57, -0.14], [0.43, -0.14, -1.48]]}, {"site": "As3", "mean": -0.36, "tensor": [[-0.34, -0.02, -0.1], [0.17, -0.69, 0.05], [0.01, 0.23, -0.04]]}, {"site": "As4", "mean": -0.35, "tensor": [[-0.45, -0.12, 0.32], [-0.27, -0.02, -0.16], [0.51, -0.06, -0.57]]}, {"site": "As5", "mean": 0.27, "tensor": [[-0.25, 0.5, -0.33], [0.21, 0.28, -0.06], [-0.24, -0.12, 0.77]]}, {"site": "As6", "mean": -1.23, "tensor": [[-1.46, -0.21, -0.02], [-0.31, -1.02, -0.3], [-0.23, -0.25, -1.21]]}, {"site": "As7", "mean": -1.29, "tensor": [[-0.81, -0.6, -0.12], [-0.5, -1.54, -0.01], [-0.28, -0.05, -1.53]]}], "infrared_active_frequencies_cm-1": [27, 34, 37, 46, 50, 51, 53, 54, 58, 62, 63, 64, 70, 73, 76, 79, 84, 85, 89, 94, 96, 126, 129, 139, 141, 143, 146, 148, 148, 155, 155, 169, 172, 175, 175, 189, 190, 221, 222, 230, 231, 235, 236, 238, 239, 250, 250, 256, 256, 260, 264], "permittivity_that_each_adds": [1.08, 0.04, 0.0, 0.1, 0.36, 0.11, 0.22, 0.06, 0.16, 0.6, 0.03, 0.21, 0.3, 0.0, 0.18, 0.58, 0.05, 0.34, 0.25, 0.01, 0.0, 0.0, 0.01, 0.09, 0.15, 0.01, 0.32, 0.07, 0.06, 0.01, 0.02, 0.0, 0.0, 0.0, 0.01, 0.0, 0.01, 0.01, 0.0, 0.01, 0.04, 0.0, 0.0, 0.01, 0.01, 0.01, 0.0, 0.0, 0.0, 0.0, 0.0], "other_optical_frequencies_cm-1": [33, 36, 39, 44, 46, 51, 53, 57, 61, 62, 63, 64, 68, 74, 80, 85, 88, 89, 124, 124, 138, 139, 145, 147, 149, 149, 153, 154, 170, 171, 175, 175, 189, 189, 222, 222, 231, 231, 235, 236, 238, 240, 249, 250, 256, 256, 261, 264], "highest_polar_longitudinal_frequency_cm-1": 264}, "structure": {"cell": {"a": 6.866, "b": 13.671, "c": 12.18, "beta": 124.09}, "sites": [["Ba", "2a", 0, 0, 0], ["Ba", "4e", 0.1816, 0.1565, 0.3742], ["As", "4e", 0.0409, 0.1437, 0.639], ["As", "4e", 0.2587, 0.2213, 0.1322], ["As", "4e", 0.2932, 0.5031, 0.1855], ["As", "4e", 0.3155, 0.079, 0.8724], ["As", "4e", 0.3438, 0.7183, 0.7202], ["As", "4e", 0.3539, 0.686, 0.5265], ["As", "4e", 0.3899, 0.5595, 0.8238]], "relaxed_in": "r²SCAN+rVV10", "starting_structure": "a measured one from the Crystallography Open Database"}, "ground_state": {"method": "r²SCAN+rVV10", "program": "dft", "energy_above_hull_meV_per_atom": 0, "magnetic_order": "none"}, "notes_on_the_results": {"notes": ["The least direct gap is only 1.44 eV in r²SCAN+rVV10, whose gaps are usually too narrow, so the electronic permittivity and the figures that grow with it may be too large. In our tests r²SCAN's ε∞ was 7% above measurement in GaAs, but 29% in Cu₂O, whose band edge has d states.", "Of the 5.57 that the ions add to the mean permittivity, 1.08 comes from the vibration at 27 cm⁻¹ (kinetic energy 87% As and 13% Ba), 0.60 from that at 62 cm⁻¹ (62% Ba and 38% As) and 0.58 from that at 79 cm⁻¹ (62% Ba and 38% As). The polar vibrations' mean frequency, weighted by what each adds and taken over inverse squares, is 48 cm⁻¹.", "The lowest optical vibration's kinetic energy is 87% As and 13% Ba, and the highest one's 100% As.", "The structure's symmetry forbids piezoelectricity."]}, "run_times": {"this_property": ["r²SCAN+rVV10 finite-difference Γ-point phonons with their ground state (34 atoms, 36 k-points): 36 min on 16 vCPUs (Intel Xeon).", "r²SCAN DFPT permittivity and Born charges with their ground state (34 atoms, 36 k-points, 60-point k-mesh for the density and further k-points of its own for the field's response): 8.8 min on 16 vCPUs (AMD EPYC).", "Together these used 12 vCPU-hours."]}}